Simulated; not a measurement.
{"formula": "C16H16N2O2Pd", "space_group": "P2_1/c", "property": "orbital make-up of the electronic states", "method": {"name": "r²SCAN+rVV10, with Löwdin's projections of the states", "program": "our DFT code", "known_error": "In our tests on 61 crystals, our DFT code and VASP agreed within 0.05 eV on a centre and 1 point on a share nine times in ten, but another choice of orbitals often changes a share by 10 to 60% of itself, and typically moves a centre by 0.1 eV, or by 0.3 for an early metal's d and 0.7 for a metal's p."}, "notes": ["Our DFT code projects the states on free atoms' orbitals, made orthogonal by Löwdin's method, and our own script averages over energy, so counts and shares are approximate.", "A shell's centre is the mean energy of the middle 80% of its filled states, over all its element's atoms, and its marks are the means around their 10% and 90% points. Its count includes its share of the bonds, so a formally empty shell has one too.", "Energies are from the valence-band top, and states are counted down to −12 eV. A shell may have gaps between its marks, so its centre is a mean and needn't be a level. Weight in a distant band can pull a mark far out, and the centre too.", "The shares of the highest filled and the lowest empty state are means over any states that are degenerate with them. Those within 0.3 eV can differ, since a flatter band nearby can outweigh that state.", "The rest of the states lies in shells that aren't named, such as most elements' outer s, or in no orbital, as between the atoms. Most metals' empty p shells aren't projected on, so their neighbours' counts and shares take in part of that weight.", "The remaining notes are on the crystal's structure and ground state.", "In a crystal of molecules, the gap in r²SCAN+rVV10 was typically 35 to 45% narrower than by G₀W₀ in our tests."], "caution": "Some of these results are doubtful; see the notes after them.", "values": {"filled_shells": {"N 2p": {"electrons_per_atom": 3.4, "centre_eV": -5.63, "lower_mark_eV": -10.1, "upper_mark_eV": -2.5}, "H 1s": {"electrons_per_atom": 0.7, "centre_eV": -6.28, "lower_mark_eV": -9.6, "upper_mark_eV": -4.2}, "Pd 4d": {"electrons_per_atom": 8.6, "centre_eV": -2.16, "lower_mark_eV": -5.8, "upper_mark_eV": -0.9}, "C 2p": {"electrons_per_atom": 2.7, "centre_eV": -5.64, "lower_mark_eV": -9.4, "upper_mark_eV": -2.0}, "O 2p": {"electrons_per_atom": 4.7, "centre_eV": -4.79, "lower_mark_eV": -8.8, "upper_mark_eV": -1.4}}, "shares_within_0.3_eV_of_the_valence_band_top_percent": {"C 2p": 52, "O 2p": 20, "Pd 4d": 18, "N 2p": 6, "H 1s": 1, "the rest": 2}, "shares_within_0.3_eV_of_the_conduction_band_bottom_percent": {"C 2p": 43, "Pd 4d": 20, "N 2p": 17, "O 2p": 10, "H 1s": 2, "the rest": 8}, "shares_of_the_highest_filled_state_percent": {"C 2p": 51, "O 2p": 23, "Pd 4d": 19, "N 2p": 4, "H 1s": 1, "the rest": 2}, "shares_of_the_lowest_empty_state_percent": {"C 2p": 69, "N 2p": 17, "O 2p": 6, "H 1s": 2, "the rest": 6}}, "structure": {"cell": {"a": 10.07, "b": 5.77, "c": 13.227, "beta": 120.8}, "sites": [["N", "4e", 0.1205, 0.1928, 0.9432], ["H", "4e", 0.1096, 0.1555, 0.6895], ["H", "4e", 0.1158, 0.6978, 0.8144], ["H", "4e", 0.2947, 0.5481, 0.511], ["H", "4e", 0.3514, 0.1699, 0.7175], ["H", "4e", 0.3714, 0.5575, 0.8581], ["H", "4e", 0.4438, 0.5995, 0.2775], ["H", "4e", 0.3954, 0.5229, 0.1336], ["H", "4e", 0.4636, 0.1687, 0.9573], ["Pd", "2a", 0, 0, 0], ["C", "4e", 0.0656, 0.101, 0.386], ["C", "4e", 0.0844, 0.5154, 0.1501], ["C", "4e", 0.16, 0.533, 0.858], ["C", "4e", 0.2024, 0.6276, 0.1471], ["C", "4e", 0.2598, 0.1169, 0.966], ["C", "4e", 0.3021, 0.0451, 0.3826], ["C", "4e", 0.3534, 0.2397, 0.9375], ["C", "4e", 0.3571, 0.5115, 0.1973], ["O", "4e", 0.1968, 0.6683, 0.6046]], "relaxed_in": "r²SCAN+rVV10", "starting_structure": "a measured one from the Crystallography Open Database"}, "ground_state": {"method": "r²SCAN+rVV10", "program": "our DFT code", "energy_above_hull_meV_per_atom": 189, "magnetic_order": "none"}, "notes_on_the_results": {"notes": ["What a shell has below the lowest energy that is counted, as in the 2s bands of N, O and F, is left out, so its count can be short. That limit may run through a band here, so the marks and centres of N 2p may depend on it.", "The remaining notes are on the crystal's structure and ground state.", "Its volume ends 8% smaller than in the measured structure from which it began. The calculation leaves out thermal and zero-point expansion."]}, "run_times": {"this_property": ["Our DFT code, r²SCAN+rVV10 single point with density of states (74 atoms, 45 k-points, 300-point k-mesh for the density of states): 2.9 min on 16 vCPUs (Intel Xeon)."]}}